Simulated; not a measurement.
{"formula": "Mn2VCl6", "space_group": "C2/m", "property": "magnetocrystalline anisotropy and orbital moments", "method": {"name": "r²SCAN with spin–orbit coupling, in the projected form, by second variation, without the spins' canting", "program": "dft", "known_error": "On insulators with first-row d³ or high-spin d⁵ ions in our tests, it missed the measured anisotropy by up to 0.35 meV per magnetic atom. On eight of those in the DFT code, second variation missed by up to 0.13 meV, which was half of that crystal's measured value, and gave the wrong sign for one with a tiny anisotropy. r²SCAN has no unique form for spins that can tilt. On 60 random magnets with small cells, in the DFT code but with older PAW data and coarser k-meshes, the spin–orbit part in its multicollinear form, which we trust less, differed from the projected form's by a median of 21%, and had the other sign for 6."}, "notes": ["These values belong to the calculated collinear order, which may well not be the real one, and another order would have others.", "In the calculated order, spins are opposed in all of the Mn–V pairs at 3.63 Å and in none of the Mn–Mn pairs at 3.67 Å. The real crystal's pattern can be another.", "The anisotropy is for 0 K, and includes the dipolar energy. We haven't tested the orbital moments against measurements.", "An element's sites are numbered as they come in the structure.", "The remaining notes are on the crystal's structure and ground state.", "In our tests on five chlorides and bromides, the gap in r²SCAN with a U was up to 1.5 eV too narrow.", "r²SCAN+U+rVV10 can choose the wrong magnetic order, or give one to a crystal that really has none."], "caution": "Some of these results are doubtful; see the notes after them.", "structure": {"cell": {"a": 15.672, "b": 3.668, "c": 7.181, "beta": 101.99}, "sites": [["Mn", "4i", 0.3345, 0, 0.67], ["V", "2a", 0, 0, 0], ["Cl", "4i", 0.1628, 0, 0.0848], ["Cl", "4i", 0.1684, 0, 0.5759], ["Cl", "4i", 0.4997, 0, 0.7624]], "relaxed_in": "r²SCAN+U+rVV10 (U = 1.7 eV on Mn and 1 eV on V)", "starting_structure": "a calculated one from the Alexandria database"}, "values": {"anisotropy_constant_MJ_per_m3": 0.13, "anisotropy_energy_meV_per_magnetic_atom": 0.054, "easy_axis": "b", "hard_axis": "[0.37 0 1]", "direction_is_clear_of_the_known_error": false, "orbital_moments_μB": {"spins along b": {"Mn": 0.005, "V": -0.022}, "spins along [−0.64 0 1]": {"Mn": 0.005, "V": -0.023}}}, "ground_state": {"method": "r²SCAN+U+rVV10", "program": "dft", "energy_above_hull_meV_per_atom": 0, "magnetic_order": "antiferromagnetic", "kind_of_order_is_decided_in_this_method": false}, "notes_on_the_results": {"notes": ["Spin–orbit coupling is added to the collinear state by second variation. In r²SCAN the spin moments within atomic spheres are Mn ±4.45, V ±2.47, Cl1 ±0.06, Cl2 ±0.10 μB. This calculation leaves out the U, so its moments and gap differ from the ground state's. The magnetic atoms are taken to be those of Mn and V. Without spin–orbit coupling, and on a rough k-mesh, the gap is about 1.8 eV.", "The easiest direction comes out as b. Spins along [−0.64 0 1] cost 0.054 meV per magnetic atom more, and along [0.37 0 1], the hardest, 0.064. The barrier between the first two is K = 0.128 MJ/m³. In our tests on insulators semilocal functionals have missed by as much as this K, so which direction is easiest is in some doubt.", "In meV per magnetic atom, the energy along [−0.64 0 1] less that along b is made of −0.014 from spin–orbit coupling in second variation and +0.068 from the dipolar fields between the atoms (without a sample's shape). Half the change in each element's spin–orbit energy is Mn −0.002, V −0.007, Cl −0.005. That splits what two elements cause together equally between them, and would add up to the first part if second order were exact.", "Orbital moments are means over a site's atoms, projected on orthogonalised (Löwdin) atomic orbitals, in second variation, and positive where parallel to the atom's spin.", "The dipolar part is summed over the spin density of the run without spin–orbit coupling. It leaves out each atom's field on itself, taking an atom to be all the points that lie nearest to it. With touching spheres as the atoms, it would be +0.067 meV per magnetic atom, in place of +0.068.", "In its projected form, r²SCAN sees the spin density only along the direction that is being tested, so a tilt of the spins away from that direction has no exchange field. Symmetry lets the spins cant when they lie along some of these directions. The projected form leaves out the energy of that canting, which can exceed the whole anisotropy, and reverse its sign. Second variation in the multicollinear form, which includes canting but can also give an ion a false anisotropy, above all one of spin ½, would make the whole energy along [−0.64 0 1] less that along b +0.056 meV per magnetic atom, in place of +0.054.", "The finest k-mesh has 288 points, with a smearing of 0.05 eV. The directions are compared by their free energies at that smearing. The PAW data and the cutoff, of 528 eV, are the defaults of the DFT code.", "The remaining notes are on the crystal's structure and ground state.", "The magnetic order is undecided, since the lowest states are too close to rank with confidence.", "The gap depends on the order: in r²SCAN+U+rVV10 and on the same k-points, another state, with a net moment of 7.0 μB per formula unit, has a gap that is 0.09 eV narrower."]}, "run_times": {"this_property": ["r²SCAN single point (18 atoms, 36 k-points, spin-polarised): 12 s on 4 vCPUs (Intel Xeon).", "NumPy and SciPy, dipolar sum over the spin density: 10 s on 4 vCPUs (Intel Xeon).", "r²SCAN single point with force-theorem magnetic anisotropy, continued from the converged state, 3 runs (18 atoms, 36 k-points, spin-polarised): from 54 s to 3.6 min (288-point k-mesh for the non-self-consistent bands) on 4 vCPUs (Intel Xeon), summing to 7.7 min.", "Together these used 32 vCPU-minutes."]}}